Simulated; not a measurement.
{"formula": "La2Ag15In2", "space_group": "R-3m", "property": "relaxed structure and formation energy", "method": {"name": "r²SCAN", "program": "dft", "known_error": "On alloys and other crystals with few anions or none in our tests, it missed measured formation enthalpies by 0.05 eV per atom and volumes by 1.5% on average. Its competing phases and elements may have used any of our builds. Put on one zero, their energies agreed within 0.13 meV per atom in nine of ten, but about one magnetic run in fifty ended in another state."}, "notes": ["A learned potential took the relaxation's first steps, and DFT finished it. No distortion of lower symmetry was looked for, except any that an order of spins or orbitals brings, so the crystal may be unstable against one.", "The hull is built from a list of measured and predicted phases of these elements, in the same method. Most of those were relaxed by a learned potential and then loosely by DFT, which in a few left the potential's cell as it was.", "In our tests the cohesive energies of 22 transition metals missed by 0.4 eV per atom on average, and a compound carries its elements' errors in proportion.", "The states at the Fermi level are averaged over about 0.1 eV.", "A label such as Ag1 counts that element's sites, in the structure's order.", "The formation energy is relative to double hcp La, fcc Ag and tetragonal In.", "Our list of phases has no other structure of this formula, so none was compared."], "values": {"formation_energy_eV_per_atom": -0.13, "energy_above_hull_meV_per_atom": 53, "cohesive_energy_eV_per_atom": 3.06, "band_gap_eV": 0.0, "states_at_fermi_level_per_eV_per_atom": 0.52, "unenhanced_sommerfeld_coefficient_mJ_per_K2_per_mol_of_atoms": 1.23, "density_g_per_cm3": 9.16, "volume_Å3_per_atom": 20.28, "magnetic_order": "none", "dimensions_of_bonding": 3, "is_polar": false, "nearest_neighbours_Å": {"Ag–Ag": 2.78, "In–In": 2.92, "La–Ag": 3.37}, "neighbours": {"La": "18 Ag at 3.37 to 3.78 Å and 1 In at 3.46 Å", "Ag1": "8 Ag (4 at 2.80 and 4 at 2.83 Å), 2 In at 2.94 Å and 2 La at 3.78 Å [icosahedron]", "Ag2": "8 Ag at 2.80 to 3.00 Å, 2 In at 3.29 Å and 2 La at 3.39 Å", "Ag3": "8 Ag at 2.78 to 3.00 Å, 1 In at 3.07 Å and 3 La (1 at 3.37, 1 at 3.66 and 1 at 3.68 Å) [distorted icosahedron]", "In": "1 In at 2.92 Å, 12 Ag (3 at 2.94, 3 at 3.07 and 6 at 3.29 Å) and 1 La at 3.46 Å"}, "lowest_mixture_of_other_formulas": [{"formula": "LaAg4In", "space_group": "F-43m", "share_of_atoms": 0.632, "formation_energy_eV_per_atom": -0.29, "structure_is_from": "Alexandria"}, {"formula": "Ag", "share_of_atoms": 0.368}], "energy_above_that_mixture_meV_per_atom": 53}, "structure": {"cell": {"a": 9.691, "c": 14.216}, "sites": [["La", "6c", 0, 0, 0.346], ["Ag", "9d", 0.5, 0, 0.5], ["Ag", "18f", 0.3038, 0, 0], ["Ag", "18h", 0.1635, 0.8365, 0.4841], ["In", "6c", 0, 0, 0.1029]], "relaxed_in": "r²SCAN", "before_relaxation": {"source": "a calculated one from the Alexandria database", "space_group": "R-3m", "cell": {"a": 9.789, "c": 14.369}, "sites": [["La", "6c", 0, 0, 0.348], ["Ag", "9d", 0.5, 0, 0.5], ["Ag", "18f", 0.3062, 0, 0], ["Ag", "18h", 0.1634, 0.8366, 0.485], ["In", "6c", 0, 0, 0.1038]]}}, "notes_on_the_results": {"notes": ["No lower state came from starting with parallel or opposed spins."]}, "run_times": {"relaxation_and_ground_state": ["The learned potential PET-MAD, first guess at the structure, which DFT may not use (19 atoms): 16 s on 4 vCPUs (Intel Xeon).", "r²SCAN single point, 3 runs (19 atoms): from 16 s (108 k-points, light settings) to 42 s (32 k-points, spin-polarised) on 4 vCPUs (Intel Xeon), summing to 84 s.", "r²SCAN single point, 8 runs: from 15 s (19 atoms, 108 k-points, spin-polarised, light settings) to 91 s (38 atoms, 64 k-points, spin-polarised, light settings) on 16 vCPUs (Intel Xeon), summing to 4.3 min.", "r²SCAN relaxation (19 atoms, 108 k-points, 4 steps): 13 s on 16 vCPUs (Intel Xeon).", "r²SCAN single point with band energies (19 atoms, 112 k-points, bands at 101 k-points): 22 s on 16 vCPUs (AMD EPYC).", "Together these used 86 vCPU-minutes."]}}